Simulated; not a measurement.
{"formula": "BaAg3Sb2", "space_group": "P-3m1", "property": "Bader charges", "method": {"name": "r²SCAN+rVV10, with Bader's analysis of the density", "program": "our DFT code", "known_error": "In our tests on over 100 crystals, our DFT code's and VASP's mean charges of an element differed by 0.01 e in the median, and by about 0.3 e at most, in perchlorates, where our DFT code's match a calculation with all the electrons."}, "notes": ["Sites are numbered by element in the order of the structure's list, and are given only where an element's atoms differ by 0.05 e or more.", "A Bader charge is not an oxidation state: in a salt it's usually smaller, and in an alloy it also counts how the atoms share the space.", "Our own script averages the atoms' charges, and gives any maximum of the density on a bond between two like atoms of a non-metal or metalloid to those atoms.", "Electrons between the atoms, as in an electride, count as an atom's unless the density has a maximum there.", "The values leave out spin–orbit coupling."], "values": {"mean_charges_e": {"Ba": 1.25, "Ag": -0.04, "Sb": -0.56}, "charges_of_unlike_sites_e": {"Ag1": 0.1, "Ag2": -0.12}, "mean_basin_volumes_Å3": {"Ba": 28.5, "Ag": 20.0, "Sb": 32.5}}, "structure": {"cell": {"a": 4.669, "c": 8.125}, "sites": [["Ba", "1a", 0, 0, 0], ["Ag", "1b", 0, 0, 0.5], ["Ag", "2d", "1/3", "2/3", 0.3672], ["Sb", "2d", "1/3", "2/3", 0.7329]], "relaxed_in": "r²SCAN+rVV10", "starting_structure": "a calculated one from the Open Quantum Materials Database"}, "ground_state": {"method": "r²SCAN+rVV10", "program": "our DFT code", "energy_above_hull_meV_per_atom": 89, "magnetic_order": "none"}, "notes_on_the_results": {"notes": ["The remaining notes are on the crystal's structure and ground state.", "Another structure of this formula, one from Alexandria in space group C2/m, lies 61 meV per atom below the crystal."]}, "run_times": {"this_property": ["Our DFT code, r²SCAN+rVV10 single point with Bader charges (6 atoms, 648 k-points): 35 s on 4 vCPUs (Intel Xeon)."]}}